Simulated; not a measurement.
{"formula": "W2O4(PO4)", "space_group": "P2_12_12_1", "property": "a calculation that gave no result", "of": {"calculation": "magnetocrystalline anisotropy", "settings": {"functional": "r2SCAN", "self-consistent": false}}, "method": {"name": "magnetocrystalline anisotropy, for the crystal as relaxed in r²SCAN+U (U = 3 eV on W)", "program": "dft"}, "notes": ["The remaining notes are on the crystal's structure and ground state.", "The magnetic orders were compared without spin–orbit coupling, which is strong on W, and can change which is lowest.", "r²SCAN+U can choose the wrong magnetic order, or give one to a crystal that really has none.", "A U can give moments to a compound with one d electron that really has none, as it does the metal SrVO₃, and VO₂, whose ions really pair."], "caution": "The crystal's structure or ground state is in some doubt; see the notes after the results.", "structure": {"cell": {"a": 5.296, "b": 6.606, "c": 17.438}, "sites": [["W", "4a", 0.2423, 0.0884, 0.4556], ["W", "4a", 0.2442, 0.7467, 0.6274], ["P", "4a", 0.2333, 0.4497, 0.312], ["O", "4a", 0.0233, 0.5617, 0.5874], ["O", "4a", 0.0235, 0.0529, 0.1789], ["O", "4a", 0.018, 0.9011, 0.4025], ["O", "4a", 0.0351, 0.7311, 0.0047], ["O", "4a", 0.052, 0.408, 0.8341], ["O", "4a", 0.2332, 0.6093, 0.7281], ["O", "4a", 0.2424, 0.2589, 0.3615], ["O", "4a", 0.2458, 0.9088, 0.5412]], "relaxed_in": "r²SCAN+U (U = 3 eV on W)", "starting_structure": "a measured one from the Crystallography Open Database"}, "ground_state": {"method": "r²SCAN+U", "program": "dft", "energy_above_hull_meV_per_atom": 0, "magnetic_order": "ferromagnetic", "kind_of_order_is_decided_in_this_method": false}, "notes_on_the_results": {"notes": ["The anisotropy is not settled, since its moments vanish in this functional.", "The remaining notes are on the crystal's structure and ground state.", "The magnetic order is undecided, since the lowest states are too close to rank with confidence.", "The ground state's Fermi level lies about 1.1 eV above a gap of about 1.4 eV, with 4 electrons between them for every 44 atoms.", "The crystal comes out as a metal with its U, which suits insulators: a U favours moments, and an order of charges or orbitals that would open a gap can be missed."]}, "run_times": {"this_calculation": ["r²SCAN single point with force-theorem magnetic anisotropy, stopped by an error, 3 runs (44 atoms, 72 k-points, spin-polarised): 6.3 to 14 min each on 16 vCPUs (AMD EPYC), summing to 29 min."]}}